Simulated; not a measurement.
{"formula": "Fe2IrCl8", "space_group": "Cm", "property": "effective masses", "method": {"name": "r²SCAN+U+rVV10 without spin–orbit coupling or phonons, as the bare bands' conductivity masses, averaged over each edge's carriers at 300 K", "program": "The DFT code and BoltzTraP2 26.3.1"}, "notes": ["A carrier's mass is the harmonic mean over directions.", "The distance to the next band is the least at one k-point, among the states within 0.1 eV of the edge.", "Spin–orbit coupling on its heavy atoms can change the masses markedly.", "The moments are held in their order, which a real crystal may have lost at 300 K. Another order, even of nearly the same energy, can halve or double a heavy mass.", "Values are capped at 50 mₑ. A heavier mass is only rough, and the interpolation's noise can make it far too light.", "These masses can depend strongly on the U, and with the same U two codes differed by a quarter in one of our tests. Real carriers in such a crystal may hop as small polarons, which are left out.", "The remaining notes are on the crystal's structure and ground state.", "In our tests on five chlorides and bromides, the gap in r²SCAN with a U was up to 1.5 eV too narrow.", "r²SCAN+U+rVV10 can choose the wrong magnetic order, or give one to a crystal that really has none.", "With a U, an order of the d orbitals can distort a crystal far more than it really does."], "caution": "Some of these results are doubtful; see the notes after them.", "values": {"electron_mass_mₑ": 42, "electron_masses_by_direction_mₑ": {"along b": 14, "normal to the ab plane": "over 50", "along a": "over 50"}, "electron_density_of_states_mass_mₑ": 15, "effective_density_of_conduction_states_at_300_K_per_cm3": 1.5e+21, "distance_to_the_next_conduction_band_of_its_spin_eV": 0.1, "hole_mass_mₑ": 34, "hole_masses_by_direction_mₑ": {"along b": 23, "along c": 24, "along a": "over 50"}, "hole_density_of_states_mass_mₑ": 12, "effective_density_of_valence_states_at_300_K_per_cm3": 9.9e+20, "distance_to_the_next_valence_band_of_its_spin_eV": 0.02}, "structure": {"cell": {"a": 13.122, "b": 6.914, "c": 5.989, "beta": 90.46}, "sites": [["Fe", "2a", 0, 0, 0], ["Fe", "2a", 0.3192, 0, 0.8604], ["Ir", "2a", 0.1478, 0, 0.4288], ["Cl", "2a", 0.3048, 0, 0.2458], ["Cl", "2a", 0.4803, 0, 0.7603], ["Cl", "2a", 0.8411, 0, 0.0868], ["Cl", "2a", 0.9921, 0, 0.6209], ["Cl", "4b", 0.083, 0.2416, 0.1847], ["Cl", "4b", 0.2155, 0.2324, 0.6705]], "relaxed_in": "r²SCAN+U+rVV10 (U = 2.5 eV on Fe)", "starting_structure": "a calculated one from the Alexandria database"}, "ground_state": {"method": "r²SCAN+U+rVV10", "program": "dft", "energy_above_hull_meV_per_atom": 108, "magnetic_order": "antiferromagnetic"}, "notes_on_the_results": {"notes": ["Electrons: 14.3 mₑ along b, 730 normal to the ab plane and 10000 along a, with a harmonic mean of 42.0. Their density-of-states mass, with all bands and valleys, is 15.0 mₑ. At the edge's own wavevector, the next band of its spin lies 0.14 eV higher. Among the states within 0.1 eV of the edge, that vertical distance falls to about 0.10 eV.", "Holes: 23.2 mₑ along b, 23.6 along c and 570 along a, with a harmonic mean of 34.4. Their density-of-states mass, with all bands and valleys, is 11.6 mₑ. At the edge's own wavevector, the next band of its spin lies 0.22 eV lower. Among the states within 0.1 eV of the edge, that vertical distance falls to about 0.02 eV.", "The magnetic cell is twice as large as the crystal's primitive cell. That folds the bands, so the next band can be the same one, brought from another wavevector.", "The remaining notes are on the crystal's structure and ground state.", "The crystal's relaxation began in space group C2/m with 11 atoms in the primitive cell, and didn't keep that symmetry."], "on_the_method": {"known_error": "We have no test on magnets or on bands as narrow as its electrons' and holes', whose masses depend strongly on the functional and the U, and whose real carriers often hop as small polarons."}}, "run_times": {"this_property": ["r²SCAN+U+rVV10 single point with band energies, 5 runs (22 atoms, 80 k-points, spin-polarised): from 13 s (bands at 1 k-point) to 5.3 min (bands at 320 k-points) on 16 vCPUs, summing to 9.2 min.", "BoltzTraP2, band interpolation and Boltzmann transport (22 atoms, 20 bands, 124 irreducible k-points): 5 s on 4 vCPUs (AMD EPYC).", "Together these used 2.5 vCPU-hours."]}}